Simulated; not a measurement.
{"formula": "Y3Rh8Pd", "space_group": "R3m", "property": "magnetic moments under pressure", "method": {"name": "r²SCAN, from cells of slightly less and more volume with the shape and atoms relaxed, at 0 K", "program": "dft", "known_error": "In our tests of r²SCAN on three strongly magnetic metals, the net moment's fall with pressure was within 12% of the measured one in two of them, but three times too small in YFe₂, and in 29 crystals whose d ln m/d ln V was 1 or more, another meta-GGA found no magnetic order in half, and typically differed by a factor of two in the rest."}, "caution": "Some of these results are doubtful; see the notes after them.", "values": {"log_moment_slope_with_log_volume": 11.1, "hydrostatic_bulk_modulus_GPa": 162}, "structure": {"cell": {"a": 5.249, "c": 25.712}, "sites": [["Y", "3a", 0, 0, 0], ["Y", "3a", 0, 0, 0.1309], ["Y", "3a", 0, 0, 0.5179], ["Rh", "3a", 0, 0, 0.3183], ["Rh", "3a", 0, 0, 0.8189], ["Rh", "9b", 0.1669, 0.8331, 0.4015], ["Rh", "9b", 0.167, 0.833, 0.9027], ["Pd", "3a", 0, 0, 0.64]], "relaxed_in": "r²SCAN", "starting_structure": "a calculated one from the Alexandria database"}, "ground_state": {"method": "r²SCAN", "program": "dft", "energy_above_hull_meV_per_atom": 59, "magnetic_order": "ferromagnetic", "kind_of_order_is_decided_in_this_method": false}, "notes_on_the_results": {"notes": ["With 2% less and more volume (steps of 0.02 in ln V), and the shape and atoms relaxed, in the same magnetic order, the pressure changes by +3.41 and −3.08 GPa, which is a bulk modulus of 162 GPa. Each 1% of volume changes a by 0.32% and c by 0.37%.", "The integral of the spin density's size, which is 0.10 μB per atom, changes by −26.43% when squeezed and by +17.96% when stretched, so d ln m/d ln V is 11.10. The net moment changes by −0.225 and +0.143 μB per formula unit.", "Its elastic constants didn't settle whether the structure is mechanically stable, and these results are for it with its symmetry kept.", "The remaining notes are on the crystal's structure and ground state.", "The magnetic order is undecided, since the lowest states are too close to rank with confidence. DFT often gives a metal weak moments that the real one lacks, so this one's may not be real."]}, "run_times": {"this_property": ["r²SCAN relaxation in a fixed cell, 5 runs (12 atoms, 500 k-points, spin-polarised): from 26 s (1 step) to 2.1 min (5 steps) on 16 vCPUs, summing to 5.5 min."]}}